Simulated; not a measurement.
{"series": "on α-cristobalite SiO₂(101) with 4.9 single silanols per nm²: first a precursor of Si binds at O–H and loses Cl as HCl; and in this step H₂O replaces the grafted group's Cl with OH, releasing HCl", "what_changes": "the rest of the precursor", "about": "These values are gathered from the members' own records, and the series may have further members that aren't given here. A pair of members is compared in the methods that have both. The methods disagree on it if two put it in opposite orders, each by more than any stated margin, and it's otherwise too close to tell if one is within that margin. Signs are counted likewise. A percentage is null where the mean size is within the margin. Agreement between methods doesn't show that they're right.", "quantities": [{"quantity": "the barrier from the lowest earlier minimum on the surface to the saddle, in eV", "methods_and_checks": ["Plane-wave PAW DFT on slabs in the DFT code, with no zero-point terms. A learned potential proposed the structures, r²SCAN+rVV10 converged them, and any other method is a single point on those. This sort of step missed our check against measurements. Against 4 measured apparent activation energies, of silanes with silica's OH and of water with Al–CH₃, with zero-point terms added, r²SCAN+rVV10 was off by 0.27 eV on average (31% of their mean size), and too low in 2. On the same structures the error was 0.26 eV (30%) in HSE06-D3(BJ), 0.28 eV (33%) in rev-vdW-DF2, 0.48 eV (56%) in RPBE. Of 5 differences over 0.3 eV between those cases, r²SCAN+rVV10 had the right sign in 3, and was off by 0.45 eV (55%) on average. One reference was measured in supercritical CO₂, and one is our slope through two measured rates. No barrier of a metal precursor, or on a nitride, was checked. As a rough test of energies, one molecule's ligand exchanges in r²SCAN+rVV10 released this share of a whole cycle's measured heat, which includes the film's condensation: 72% for Al₂O₃. RPBE has no dispersion term, so can put a state that dispersion binds, as it does a large adsorbed molecule, far too high. The methods' agreement is therefore also counted without it. A value “on a cluster” is a hybrid's on the slab, corrected to the named method on a cluster that is cut from it, and so isn't independent of that hybrid's."], "members": [{"member": "Si(nPr)Cl₃", "r²SCAN+rVV10": 0.78, "CCSD(T) on a cluster": 0.86, "HSE06-D3(BJ)": 0.83, "rev-vdW-DF2": 0.82, "RPBE": 0.95, "ωB97M-V": 0.76}, {"member": "SiCl₄", "note": "Its own record lists a doubt.", "r²SCAN+rVV10": 0.68, "CCSD(T) on a cluster": 0.92, "HSE06-D3(BJ)": 0.8, "rev-vdW-DF2": 0.75, "RPBE": 1.15, "ωB97M-V": 0.81}, {"member": "SiHCl₃", "r²SCAN+rVV10": 0.48, "CCSD(T) on a cluster": 0.5, "HSE06-D3(BJ)": 0.54, "rev-vdW-DF2": 0.52, "RPBE": 0.56, "ωB97M-V": 0.44}, {"member": "Si₂Cl₆", "r²SCAN+rVV10": 0.54, "CCSD(T) on a cluster": 0.56, "HSE06-D3(BJ)": 0.54, "rev-vdW-DF2": 0.54, "RPBE": 0.47, "ωB97M-V": 0.53}], "agreement": {"margin": 0.03, "all methods but CCSD(T) on a cluster and RPBE": {"on_each_member's_sign": {"agree": 4, "disagree": 0}, "on_each_pair's_order": {"agree": 4, "disagree": 1, "too_close_to_tell": 1}}, "all methods": {"on_each_member's_sign": {"agree": 4, "disagree": 0}, "on_each_pair's_order": {"agree": 4, "disagree": 2}}, "HSE06-D3(BJ) against r²SCAN+rVV10": {"on_each_member's_sign": {"agree": 4, "disagree": 0}, "on_each_pair's_order": {"agree": 4, "disagree": 0, "too_close_to_tell": 2}, "mean_difference": 0.0575, "mean_absolute_difference_as_percent_of_the_mean_size": 9.3, "mean_absolute_difference_in_changes_between_members_as_percent_of_their_mean_size": 35.6}, "rev-vdW-DF2 against r²SCAN+rVV10": {"on_each_member's_sign": {"agree": 4, "disagree": 0}, "on_each_pair's_order": {"agree": 5, "disagree": 0, "too_close_to_tell": 1}, "mean_difference": 0.0375, "mean_absolute_difference_as_percent_of_the_mean_size": 6.0, "mean_absolute_difference_in_changes_between_members_as_percent_of_their_mean_size": 20.2}, "ωB97M-V against r²SCAN+rVV10": {"on_each_member's_sign": {"agree": 4, "disagree": 0}, "on_each_pair's_order": {"agree": 5, "disagree": 1}, "mean_difference": 0.015, "mean_absolute_difference_as_percent_of_the_mean_size": 8.1, "mean_absolute_difference_in_changes_between_members_as_percent_of_their_mean_size": 50.0}, "CCSD(T) on a cluster against r²SCAN+rVV10": {"on_each_member's_sign": {"agree": 4, "disagree": 0}, "on_each_pair's_order": {"agree": 5, "disagree": 1}, "mean_difference": 0.09, "mean_absolute_difference_as_percent_of_the_mean_size": 14.5, "mean_absolute_difference_in_changes_between_members_as_percent_of_their_mean_size": 69.2}, "RPBE against r²SCAN+rVV10": {"on_each_member's_sign": {"agree": 4, "disagree": 0}, "on_each_pair's_order": {"agree": 4, "disagree": 2}, "mean_difference": 0.162, "mean_absolute_difference_as_percent_of_the_mean_size": 31.9, "mean_absolute_difference_in_changes_between_members_as_percent_of_their_mean_size": 164.4}}}, {"quantity": "the largest rise on the whole way from the reactants to the products, any desorption included, in eV", "methods_and_checks": ["Plane-wave PAW DFT on slabs in the DFT code, with no zero-point terms. A learned potential proposed the structures, r²SCAN+rVV10 converged them, and any other method is a single point on those. This sort of step missed our check against measurements. Against 4 measured apparent activation energies, of silanes with silica's OH and of water with Al–CH₃, with zero-point terms added, r²SCAN+rVV10 was off by 0.27 eV on average (31% of their mean size), and too low in 2. On the same structures the error was 0.26 eV (30%) in HSE06-D3(BJ), 0.28 eV (33%) in rev-vdW-DF2, 0.48 eV (56%) in RPBE. Of 5 differences over 0.3 eV between those cases, r²SCAN+rVV10 had the right sign in 3, and was off by 0.45 eV (55%) on average. One reference was measured in supercritical CO₂, and one is our slope through two measured rates. No barrier of a metal precursor, or on a nitride, was checked. As a rough test of energies, one molecule's ligand exchanges in r²SCAN+rVV10 released this share of a whole cycle's measured heat, which includes the film's condensation: 72% for Al₂O₃. RPBE has no dispersion term, so can put a state that dispersion binds, as it does a large adsorbed molecule, far too high. The methods' agreement is therefore also counted without it. A value “on a cluster” is a hybrid's on the slab, corrected to the named method on a cluster that is cut from it, and so isn't independent of that hybrid's."], "members": [{"member": "Si(nPr)Cl₃", "r²SCAN+rVV10": 0.78, "CCSD(T) on a cluster": 0.86, "HSE06-D3(BJ)": 0.83, "rev-vdW-DF2": 0.82, "RPBE": 0.95, "ωB97M-V": 0.76}, {"member": "SiCl₄", "note": "Its own record lists a doubt.", "r²SCAN+rVV10": 0.68, "CCSD(T) on a cluster": 0.92, "HSE06-D3(BJ)": 0.8, "rev-vdW-DF2": 0.75, "RPBE": 1.15, "ωB97M-V": 0.81}, {"member": "SiHCl₃", "r²SCAN+rVV10": 0.48, "CCSD(T) on a cluster": 0.5, "HSE06-D3(BJ)": 0.54, "rev-vdW-DF2": 0.52, "RPBE": 0.56, "ωB97M-V": 0.44}, {"member": "Si₂Cl₆", "r²SCAN+rVV10": 0.54, "CCSD(T) on a cluster": 0.56, "HSE06-D3(BJ)": 0.54, "rev-vdW-DF2": 0.54, "RPBE": 0.47, "ωB97M-V": 0.53}], "agreement": {"margin": 0.03, "all methods but CCSD(T) on a cluster and RPBE": {"on_each_member's_sign": {"agree": 4, "disagree": 0}, "on_each_pair's_order": {"agree": 4, "disagree": 1, "too_close_to_tell": 1}}, "all methods": {"on_each_member's_sign": {"agree": 4, "disagree": 0}, "on_each_pair's_order": {"agree": 4, "disagree": 2}}, "HSE06-D3(BJ) against r²SCAN+rVV10": {"on_each_member's_sign": {"agree": 4, "disagree": 0}, "on_each_pair's_order": {"agree": 4, "disagree": 0, "too_close_to_tell": 2}, "mean_difference": 0.0575, "mean_absolute_difference_as_percent_of_the_mean_size": 9.3, "mean_absolute_difference_in_changes_between_members_as_percent_of_their_mean_size": 35.6}, "rev-vdW-DF2 against r²SCAN+rVV10": {"on_each_member's_sign": {"agree": 4, "disagree": 0}, "on_each_pair's_order": {"agree": 5, "disagree": 0, "too_close_to_tell": 1}, "mean_difference": 0.0375, "mean_absolute_difference_as_percent_of_the_mean_size": 6.0, "mean_absolute_difference_in_changes_between_members_as_percent_of_their_mean_size": 20.2}, "ωB97M-V against r²SCAN+rVV10": {"on_each_member's_sign": {"agree": 4, "disagree": 0}, "on_each_pair's_order": {"agree": 5, "disagree": 1}, "mean_difference": 0.015, "mean_absolute_difference_as_percent_of_the_mean_size": 8.1, "mean_absolute_difference_in_changes_between_members_as_percent_of_their_mean_size": 50.0}, "CCSD(T) on a cluster against r²SCAN+rVV10": {"on_each_member's_sign": {"agree": 4, "disagree": 0}, "on_each_pair's_order": {"agree": 5, "disagree": 1}, "mean_difference": 0.09, "mean_absolute_difference_as_percent_of_the_mean_size": 14.5, "mean_absolute_difference_in_changes_between_members_as_percent_of_their_mean_size": 69.2}, "RPBE against r²SCAN+rVV10": {"on_each_member's_sign": {"agree": 4, "disagree": 0}, "on_each_pair's_order": {"agree": 4, "disagree": 2}, "mean_difference": 0.162, "mean_absolute_difference_as_percent_of_the_mean_size": 31.9, "mean_absolute_difference_in_changes_between_members_as_percent_of_their_mean_size": 164.4}}}, {"quantity": "the saddle's energy from the gas, in eV", "methods_and_checks": ["Plane-wave PAW DFT on slabs in the DFT code, with no zero-point terms. A learned potential proposed the structures, r²SCAN+rVV10 converged them, and any other method is a single point on those. This sort of step missed our check against measurements. Against 4 measured apparent activation energies, of silanes with silica's OH and of water with Al–CH₃, with zero-point terms added, r²SCAN+rVV10 was off by 0.27 eV on average (31% of their mean size), and too low in 2. On the same structures the error was 0.26 eV (30%) in HSE06-D3(BJ), 0.28 eV (33%) in rev-vdW-DF2, 0.48 eV (56%) in RPBE. Of 5 differences over 0.3 eV between those cases, r²SCAN+rVV10 had the right sign in 3, and was off by 0.45 eV (55%) on average. One reference was measured in supercritical CO₂, and one is our slope through two measured rates. No barrier of a metal precursor, or on a nitride, was checked. As a rough test of energies, one molecule's ligand exchanges in r²SCAN+rVV10 released this share of a whole cycle's measured heat, which includes the film's condensation: 72% for Al₂O₃. RPBE has no dispersion term, so can put a state that dispersion binds, as it does a large adsorbed molecule, far too high. The methods' agreement is therefore also counted without it. A value “on a cluster” is a hybrid's on the slab, corrected to the named method on a cluster that is cut from it, and so isn't independent of that hybrid's."], "members": [{"member": "Si(nPr)Cl₃", "r²SCAN+rVV10": 0.04, "CCSD(T) on a cluster": 0.19, "HSE06-D3(BJ)": 0.1, "rev-vdW-DF2": 0.12, "RPBE": 0.5, "ωB97M-V": 0.08}, {"member": "SiCl₄", "note": "Its own record lists a doubt.", "r²SCAN+rVV10": -0.06, "CCSD(T) on a cluster": 0.24, "HSE06-D3(BJ)": 0.07, "rev-vdW-DF2": 0.06, "RPBE": 0.76, "ωB97M-V": 0.14}, {"member": "SiHCl₃", "r²SCAN+rVV10": -0.19, "CCSD(T) on a cluster": -0.09, "HSE06-D3(BJ)": -0.12, "rev-vdW-DF2": -0.12, "RPBE": 0.2, "ωB97M-V": -0.15}, {"member": "Si₂Cl₆", "r²SCAN+rVV10": -0.12, "CCSD(T) on a cluster": -0.03, "HSE06-D3(BJ)": -0.05, "rev-vdW-DF2": -0.04, "RPBE": 0.28, "ωB97M-V": -0.08}], "agreement": {"margin": 0.03, "all methods but CCSD(T) on a cluster and RPBE": {"on_each_member's_sign": {"agree": 3, "disagree": 1}, "on_each_pair's_order": {"agree": 5, "disagree": 1}}, "all methods": {"on_each_member's_sign": {"agree": 1, "disagree": 3}, "on_each_pair's_order": {"agree": 5, "disagree": 1}}, "HSE06-D3(BJ) against r²SCAN+rVV10": {"on_each_member's_sign": {"agree": 3, "disagree": 1}, "on_each_pair's_order": {"agree": 5, "disagree": 0, "too_close_to_tell": 1}, "mean_difference": 0.0825, "mean_absolute_difference_as_percent_of_the_mean_size": 80.5, "mean_absolute_difference_in_changes_between_members_as_percent_of_their_mean_size": 28.0}, "rev-vdW-DF2 against r²SCAN+rVV10": {"on_each_member's_sign": {"agree": 3, "disagree": 1}, "on_each_pair's_order": {"agree": 6, "disagree": 0}, "mean_difference": 0.0875, "mean_absolute_difference_as_percent_of_the_mean_size": 85.4, "mean_absolute_difference_in_changes_between_members_as_percent_of_their_mean_size": 20.0}, "ωB97M-V against r²SCAN+rVV10": {"on_each_member's_sign": {"agree": 3, "disagree": 1}, "on_each_pair's_order": {"agree": 5, "disagree": 1}, "mean_difference": 0.08, "mean_absolute_difference_as_percent_of_the_mean_size": 78.0, "mean_absolute_difference_in_changes_between_members_as_percent_of_their_mean_size": 64.0}, "CCSD(T) on a cluster against r²SCAN+rVV10": {"on_each_member's_sign": {"agree": 2, "disagree": 1, "too_close_to_tell": 1}, "on_each_pair's_order": {"agree": 5, "disagree": 1}, "mean_difference": 0.16, "mean_absolute_difference_as_percent_of_the_mean_size": 156.1, "mean_absolute_difference_in_changes_between_members_as_percent_of_their_mean_size": 90.7}, "RPBE against r²SCAN+rVV10": {"on_each_member's_sign": {"agree": 1, "disagree": 3}, "on_each_pair's_order": {"agree": 5, "disagree": 1}, "mean_difference": 0.518, "mean_absolute_difference_as_percent_of_the_mean_size": 504.9, "mean_absolute_difference_in_changes_between_members_as_percent_of_their_mean_size": 180.0}}}, {"quantity": "the adsorption energy, in eV", "methods_and_checks": ["Plane-wave PAW DFT on slabs in the DFT code, with no zero-point terms. A learned potential proposed the structures, r²SCAN+rVV10 converged them, and any other method is a single point on those. This sort of step missed our check against measurements. Against 4 measured apparent activation energies, of silanes with silica's OH and of water with Al–CH₃, with zero-point terms added, r²SCAN+rVV10 was off by 0.27 eV on average (31% of their mean size), and too low in 2. On the same structures the error was 0.26 eV (30%) in HSE06-D3(BJ), 0.28 eV (33%) in rev-vdW-DF2, 0.48 eV (56%) in RPBE. Of 5 differences over 0.3 eV between those cases, r²SCAN+rVV10 had the right sign in 3, and was off by 0.45 eV (55%) on average. One reference was measured in supercritical CO₂, and one is our slope through two measured rates. No barrier of a metal precursor, or on a nitride, was checked. As a rough test of energies, one molecule's ligand exchanges in r²SCAN+rVV10 released this share of a whole cycle's measured heat, which includes the film's condensation: 72% for Al₂O₃. RPBE has no dispersion term, so can put a state that dispersion binds, as it does a large adsorbed molecule, far too high. The methods' agreement is therefore also counted without it. A value “on a cluster” is a hybrid's on the slab, corrected to the named method on a cluster that is cut from it, and so isn't independent of that hybrid's."], "members": [{"member": "Si(nPr)Cl₃", "r²SCAN+rVV10": -0.74, "CCSD(T) on a cluster": -0.67, "HSE06-D3(BJ)": -0.73, "rev-vdW-DF2": -0.7, "RPBE": -0.45, "ωB97M-V": -0.68}, {"member": "SiCl₄", "note": "Its own record lists a doubt.", "r²SCAN+rVV10": -0.74, "CCSD(T) on a cluster": -0.68, "HSE06-D3(BJ)": -0.73, "rev-vdW-DF2": -0.69, "RPBE": -0.39, "ωB97M-V": -0.67}, {"member": "SiHCl₃", "r²SCAN+rVV10": -0.67, "CCSD(T) on a cluster": -0.59, "HSE06-D3(BJ)": -0.67, "rev-vdW-DF2": -0.63, "RPBE": -0.36, "ωB97M-V": -0.59}, {"member": "Si₂Cl₆", "r²SCAN+rVV10": -0.66, "CCSD(T) on a cluster": -0.59, "HSE06-D3(BJ)": -0.59, "rev-vdW-DF2": -0.58, "RPBE": -0.19, "ωB97M-V": -0.61}], "agreement": {"margin": 0.03, "all methods but CCSD(T) on a cluster and RPBE": {"on_each_member's_sign": {"agree": 4, "disagree": 0}, "on_each_pair's_order": {"agree": 4, "disagree": 0, "too_close_to_tell": 2}}, "all methods": {"on_each_member's_sign": {"agree": 4, "disagree": 0}, "on_each_pair's_order": {"agree": 3, "disagree": 0, "too_close_to_tell": 3}}, "HSE06-D3(BJ) against r²SCAN+rVV10": {"on_each_member's_sign": {"agree": 4, "disagree": 0}, "on_each_pair's_order": {"agree": 4, "disagree": 0, "too_close_to_tell": 2}, "mean_difference": 0.0225, "mean_absolute_difference_as_percent_of_the_mean_size": 3.2, "mean_absolute_difference_in_changes_between_members_as_percent_of_their_mean_size": 67.7}, "rev-vdW-DF2 against r²SCAN+rVV10": {"on_each_member's_sign": {"agree": 4, "disagree": 0}, "on_each_pair's_order": {"agree": 4, "disagree": 0, "too_close_to_tell": 2}, "mean_difference": 0.0525, "mean_absolute_difference_as_percent_of_the_mean_size": 7.5, "mean_absolute_difference_in_changes_between_members_as_percent_of_their_mean_size": 41.9}, "ωB97M-V against r²SCAN+rVV10": {"on_each_member's_sign": {"agree": 4, "disagree": 0}, "on_each_pair's_order": {"agree": 4, "disagree": 0, "too_close_to_tell": 2}, "mean_difference": 0.065, "mean_absolute_difference_as_percent_of_the_mean_size": 9.3, "mean_absolute_difference_in_changes_between_members_as_percent_of_their_mean_size": 32.3}, "CCSD(T) on a cluster against r²SCAN+rVV10": {"on_each_member's_sign": {"agree": 4, "disagree": 0}, "on_each_pair's_order": {"agree": 4, "disagree": 0, "too_close_to_tell": 2}, "mean_difference": 0.07, "mean_absolute_difference_as_percent_of_the_mean_size": 10.0, "mean_absolute_difference_in_changes_between_members_as_percent_of_their_mean_size": 19.4}, "RPBE against r²SCAN+rVV10": {"on_each_member's_sign": {"agree": 4, "disagree": 0}, "on_each_pair's_order": {"agree": 3, "disagree": 0, "too_close_to_tell": 3}, "mean_difference": 0.355, "mean_absolute_difference_as_percent_of_the_mean_size": 50.5, "mean_absolute_difference_in_changes_between_members_as_percent_of_their_mean_size": 187.1}}}, {"quantity": "the reaction energy, in eV", "methods_and_checks": ["Plane-wave PAW DFT on slabs in the DFT code, with no zero-point terms. A learned potential proposed the structures, r²SCAN+rVV10 converged them, and any other method is a single point on those. This sort of step missed our check against measurements. Against 4 measured apparent activation energies, of silanes with silica's OH and of water with Al–CH₃, with zero-point terms added, r²SCAN+rVV10 was off by 0.27 eV on average (31% of their mean size), and too low in 2. On the same structures the error was 0.26 eV (30%) in HSE06-D3(BJ), 0.28 eV (33%) in rev-vdW-DF2, 0.48 eV (56%) in RPBE. Of 5 differences over 0.3 eV between those cases, r²SCAN+rVV10 had the right sign in 3, and was off by 0.45 eV (55%) on average. One reference was measured in supercritical CO₂, and one is our slope through two measured rates. No barrier of a metal precursor, or on a nitride, was checked. As a rough test of energies, one molecule's ligand exchanges in r²SCAN+rVV10 released this share of a whole cycle's measured heat, which includes the film's condensation: 72% for Al₂O₃. RPBE has no dispersion term, so can put a state that dispersion binds, as it does a large adsorbed molecule, far too high. The methods' agreement is therefore also counted without it. A value “on a cluster” is a hybrid's on the slab, corrected to the named method on a cluster that is cut from it, and so isn't independent of that hybrid's."], "members": [{"member": "Si(nPr)Cl₃", "note": "In RPBE another of its products lies lower.", "r²SCAN+rVV10": -0.37, "HSE06-D3(BJ)": -0.27, "rev-vdW-DF2": -0.33, "RPBE": -0.22, "ωB97M-V": -0.36}, {"member": "SiCl₄", "note": "Its own record lists a doubt.", "r²SCAN+rVV10": -0.49, "HSE06-D3(BJ)": -0.39, "rev-vdW-DF2": -0.42, "RPBE": -0.33, "ωB97M-V": -0.46}, {"member": "SiHCl₃", "r²SCAN+rVV10": -0.41, "CCSD(T) on a cluster": -0.41, "HSE06-D3(BJ)": -0.33, "rev-vdW-DF2": -0.36, "RPBE": -0.21, "ωB97M-V": -0.39}, {"member": "Si₂Cl₆", "r²SCAN+rVV10": -0.29, "CCSD(T) on a cluster": -0.27, "HSE06-D3(BJ)": -0.22, "rev-vdW-DF2": -0.28, "RPBE": -0.34, "ωB97M-V": -0.25}], "agreement": {"margin": 0.03, "all methods but RPBE and CCSD(T) on a cluster": {"on_each_member's_sign": {"agree": 4, "disagree": 0}, "on_each_pair's_order": {"agree": 5, "disagree": 0, "too_close_to_tell": 1}}, "all methods": {"on_each_member's_sign": {"agree": 4, "disagree": 0}, "on_each_pair's_order": {"agree": 2, "disagree": 2, "too_close_to_tell": 2}}, "HSE06-D3(BJ) against r²SCAN+rVV10": {"on_each_member's_sign": {"agree": 4, "disagree": 0}, "on_each_pair's_order": {"agree": 6, "disagree": 0}, "mean_difference": 0.0875, "mean_absolute_difference_as_percent_of_the_mean_size": 22.4, "mean_absolute_difference_in_changes_between_members_as_percent_of_their_mean_size": 17.2}, "rev-vdW-DF2 against r²SCAN+rVV10": {"on_each_member's_sign": {"agree": 4, "disagree": 0}, "on_each_pair's_order": {"agree": 5, "disagree": 0, "too_close_to_tell": 1}, "mean_difference": 0.0425, "mean_absolute_difference_as_percent_of_the_mean_size": 10.9, "mean_absolute_difference_in_changes_between_members_as_percent_of_their_mean_size": 29.7}, "ωB97M-V against r²SCAN+rVV10": {"on_each_member's_sign": {"agree": 4, "disagree": 0}, "on_each_pair's_order": {"agree": 5, "disagree": 0, "too_close_to_tell": 1}, "mean_difference": 0.025, "mean_absolute_difference_as_percent_of_the_mean_size": 6.4, "mean_absolute_difference_in_changes_between_members_as_percent_of_their_mean_size": 15.6}, "RPBE against r²SCAN+rVV10": {"on_each_member's_sign": {"agree": 4, "disagree": 0}, "on_each_pair's_order": {"agree": 2, "disagree": 2, "too_close_to_tell": 2}, "mean_difference": 0.115, "mean_absolute_difference_as_percent_of_the_mean_size": 35.9, "mean_absolute_difference_in_changes_between_members_as_percent_of_their_mean_size": 118.8}, "CCSD(T) on a cluster against r²SCAN+rVV10": {"on_each_member's_sign": {"agree": 2, "disagree": 0}, "on_each_pair's_order": {"agree": 1, "disagree": 0}, "mean_difference": 0.01, "mean_absolute_difference_as_percent_of_the_mean_size": 2.9, "mean_absolute_difference_in_changes_between_members_as_percent_of_their_mean_size": 16.7}}}]}